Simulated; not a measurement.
{"material": "amorphous SiO₂/largely crystalline HfO₂ with an oxide layer of 50% Ga and 50% In, at 10.9×10¹⁴ cations/cm²", "family": "thinner and thicker dipole layers between amorphous silica and largely crystalline hafnia", "design": {"dopant": "In", "codopant": "Ga", "share": 50, "cations": 12}, "added_cations_1e14_per_cm2": {"Ga": 5.44, "In": 5.44}, "method": "Learned potentials made this structure. NEP89 quenched the two films, and PET-MAD relaxed them, and then, with every mass set to 25 u, melted the middle of the stack at 5000 K, held it at 3200 K for 4.5 ps, cooled it to 1400 K in 9 ps and then to 100 K, and relaxed it. r²SCAN at 500 eV (PAW, Γ point, dipole correction) then relaxed it for up to 12 steps, towards 0.12 eV/Å. Atoms tagged 0 stayed where the potentials put them, and those tagged 2 moved as one body. The undoped stacks' and crystalline oxides' values were calculated beforehand in the DFT code, with the same PAW files. A threshold shift is the vacuum step of a blank, which is the same stack with a layer of HfO₂, less this stack's. The blank's layer has as many cations as this one. What HSE06 adds to the blank is taken from a blank with eight. No cell was tested for whether bonds still join the silica to the hafnia.", "check_against_measurements": "At this dose the method failed its check. With La, Al and Y, mean shifts from the blank were 0.37 V off, where predicting no shift gives 0.29, though the three came out in the measured order. From the stack with no layer, which wasn't the check's zero, they were 0.20 V off. The measured values were interpolated or scaled from other doses, and the other elements and quantities are unchecked at this one. No measured shift was compared for Ga. No measured shift was compared for In.", "limits": "There is no silicon channel, gate metal or fixed charge, and the layer was put at the interface by hand. The potentials have no explicit long-range electrostatics. PET-MAD's energies favour large dipoles more than r²SCAN's do, so it probably exaggerates differences between layers. The slab's free faces can set its gap. The melt's height is fixed by an assumed volume for each oxide, which the added thickness mostly repeats.", "note": "This is one small glass. Its step scatters from glass to glass by 0.6 to 1.2 V, depending on the layer, so only the mean of many is a prediction. A state's shares are as the DFT code divides it among the atoms, and another division would give other shares.", "zero_of_the_shifts": "The blank only adds HfO₂ to HfO₂, which should shift nothing, yet its vacuum step lies 0.41 ± 0.05 V from that of the stack with no layer, for an unknown cause. So the zero of these shifts is unsure by about that much, and those from the blank were mostly more negative than the measured ones. This layer's mean shift is negative from the blank and positive from the stack with no layer, so the calculation doesn't show which way it moves a threshold.", "threshold_shift_of_all_cells_V": {"mean": -0.045, "standard_error": 0.074, "cells": 126, "mean_from_the_stack_with_no_layer": 0.359}, "r2SCAN": {"vacuum_step_hafnia_less_silica_eV": -2.725, "slab_gap_eV": 1.884, "highest_filled_state_shares": {"O": 0.94, "Si": 0.06, "Hf": 0.0, "Ga": 0.0, "In": 0.0}, "lowest_empty_state_shares": {"O": 0.54, "Si": 0.01, "Hf": 0.03, "Ga": 0.06, "In": 0.35}, "threshold_shift_V": 1.981, "largest_force_left_eV_per_angstrom": 0.088, "dopants": {"Ga": {"effective_coordination_number": 4.28, "oxygen_bond_angstrom": 1.873, "share_of_its_oxygens_on_Si": 0.18, "share_of_its_oxygens_on_Hf": 0.5}, "In": {"effective_coordination_number": 4.43, "oxygen_bond_angstrom": 2.112, "share_of_its_oxygens_on_Si": 0.1, "share_of_its_oxygens_on_Hf": 0.5}}, "Si_O_Si_bridges": 44, "oxygens_on_one_Si": 7, "O_O_bonds": 0}, "structure_from_the_learned_potentials": {"cell_angstrom": [10.5, 10.5, 30.0], "elements": "O O O Si O Si O Si O O O Si Si O Si O Si O O Si O O O Si Si O O O Si Si O Si O Si O Si O Si O Si O O Si O Si O O O O Si O O O O O O O O O O Si O Si O Si O O O O O Si O Hf Hf O Hf O O O O O O Hf O Hf Hf O Hf O Hf O O O O O Hf Hf Hf O O Hf O Hf O O O O Hf Hf O O O Hf O O O Hf O O Hf O O O Hf O O O O O O Hf O Hf O O O Hf O O Hf O O Hf O Ga O O In O Ga O O Ga O Ga O O O In O O O In O O In Ga O Ga O O In In O", "tags": "111010011010001111101001000000111001010101100100101101010011110010001110222112122122121111221112111212121121212122121122212221212111212212121221111111111111111111111111111111", "positions_angstrom": [[2.546, 5.81, 10.049], [3.431, 1.4, 11.839], [4.818, 0.394, 9.927], [3.048, 6.274, 8.543], [5.712, 5.73, 9.781], [3.704, 4.766, 6.078], [3.866, 1.414, 7.588], [3.71, 0.014, 11.028], [9.8, 8.522, 12.696], [5.513, 8.206, 5.463], [6.622, 4.908, 12.096], [8.765, 9.824, 6.396], [5.03, 0.634, 8.405], [2.208, 0.648, 5.639], [0.677, 8.82, 11.812], [7.238, 10.445, 11.2], [5.643, 7.196, 9.092], [7.063, 8.534, 12.717], [8.373, 1.709, 9.944], [8.962, 6.721, 6.587], [4.287, 6.379, 11.888], [8.94, 5.704, 7.867], [10.147, 10.12, 5.552], [2.635, 6.204, 11.654], [7.987, 1.631, 8.383], [7.657, 6.452, 5.617], [0.04, 3.918, 9.024], [5.44, 9.821, 7.514], [5.764, 9.775, 5.907], [8.961, 4.293, 8.663], [1.557, 10.012, 12.506], [6.241, 9.191, 11.457], [0.761, 1.32, 9.321], [3.611, 1.467, 5.988], [2.461, 5.691, 5.475], [5.272, 5.227, 11.244], [8.666, 0.412, 7.586], [7.49, 1.549, 11.33], [1.766, 6.825, 7.722], [1.136, 10.208, 9.256], [6.324, 6.992, 7.661], [8.302, 4.515, 10.136], [4.537, 2.589, 12.124], [6.371, 1.542, 8.455], [6.106, 6.777, 6.055], [8.585, 0.277, 13.444], [8.414, 3.063, 7.733], [5.112, 5.533, 5.652], [2.567, 10.002, 9.998], [1.471, 6.856, 6.113], [6.279, 8.272, 10.116], [0.214, 9.317, 10.295], [4.819, 0.511, 5.312], [8.519, 2.901, 15.131], [8.879, 8.308, 6.992], [4.386, 3.864, 11.119], [3.632, 4.993, 7.698], [3.628, 3.132, 5.666], [1.649, 7.51, 11.805], [8.292, 2.736, 12.15], [8.428, 9.162, 13.371], [4.664, 9.475, 11.884], [1.202, 9.896, 6.058], [1.726, 8.403, 5.578], [8.142, 4.331, 11.762], [1.096, 9.805, 7.662], [4.09, 7.516, 8.742], [7.354, 10.024, 5.579], [0.468, 5.862, 15.497], [1.419, 2.74, 7.024], [0.807, 2.65, 8.406], [10.402, 6.494, 5.845], [4.164, 9.365, 24.254], [9.421, 9.36, 24.267], [5.311, 0.612, 24.689], [3.232, 9.424, 20.558], [4.329, 4.166, 20.756], [0.385, 2.36, 22.87], [10.196, 2.13, 19.267], [5.636, 5.864, 22.87], [5.307, 4.115, 24.684], [4.262, 7.621, 20.66], [4.16, 5.862, 24.254], [8.167, 2.36, 22.684], [5.83, 0.652, 19.265], [1.502, 0.612, 23.152], [6.993, 4.298, 21.001], [0.724, 7.448, 19.115], [2.163, 2.807, 18.691], [8.511, 5.812, 20.643], [0.388, 9.362, 22.871], [8.162, 5.864, 22.683], [1.824, 0.836, 20.951], [8.756, 0.678, 16.476], [4.667, 9.424, 18.987], [1.497, 7.611, 23.148], [5.875, 4.146, 19.299], [3.229, 2.433, 20.457], [6.982, 7.566, 20.976], [2.871, 0.617, 24.627], [7.816, 2.52, 17.066], [0.064, 7.606, 24.682], [3.218, 5.85, 20.494], [5.307, 7.612, 24.685], [7.407, 5.915, 18.902], [2.884, 0.283, 15.602], [8.125, 0.612, 24.645], [5.796, 7.667, 19.185], [4.162, 2.362, 24.256], [4.302, 0.647, 20.746], [2.91, 5.859, 22.665], [1.516, 9.302, 19.485], [1.498, 4.11, 23.149], [2.916, 9.373, 22.667], [7.406, 2.428, 19.123], [5.642, 9.365, 22.875], [8.671, 2.142, 20.64], [8.145, 5.912, 15.841], [2.867, 4.113, 24.623], [9.419, 2.358, 24.266], [0.382, 5.859, 22.866], [9.621, 0.239, 20.562], [8.122, 7.613, 24.64], [6.752, 4.113, 23.166], [0.064, 4.109, 24.684], [4.344, 3.103, 13.641], [2.914, 2.36, 22.666], [9.36, 3.934, 17.567], [2.868, 7.614, 24.617], [7.064, 0.606, 20.997], [8.335, 9.247, 20.643], [9.533, 3.992, 20.853], [9.416, 5.858, 24.265], [7.268, 9.358, 18.944], [8.121, 4.111, 24.64], [8.171, 9.37, 22.684], [0.512, 3.948, 19.329], [0.068, 0.609, 24.687], [1.726, 7.284, 20.957], [6.756, 0.613, 23.169], [2.03, 7.832, 17.369], [5.641, 2.362, 22.876], [6.752, 7.613, 23.167], [4.126, 5.794, 15.366], [8.847, 5.776, 17.613], [10.03, 5.733, 19.226], [9.581, 7.739, 20.489], [7.373, 9.556, 16.749], [9.182, 5.109, 12.706], [9.336, 1.248, 14.796], [6.347, 0.859, 17.281], [6.16, 7.78, 17.104], [0.684, 0.538, 19.47], [0.852, 9.192, 15.211], [1.609, 0.098, 14.202], [1.764, 4.097, 20.973], [5.987, 1.988, 11.773], [1.178, 0.452, 17.645], [2.372, 5.858, 16.62], [6.374, 4.004, 17.182], [0.641, 1.598, 14.726], [8.322, 8.669, 14.952], [2.008, 2.042, 16.563], [4.782, 5.872, 18.87], [2.251, 5.171, 12.855], [6.038, 5.882, 16.197], [1.932, 9.543, 16.707], [9.652, 7.579, 17.601], [3.297, 4.465, 14.204], [2.376, 3.891, 15.775], [1.968, 5.675, 18.768], [10.039, 7.684, 15.557], [9.468, 4.659, 14.653], [4.814, 2.409, 19.056]]}, "structure_after_r2SCAN": {"cell_angstrom": [10.5, 10.5, 30.0], "elements": "O O O Si O Si O Si O O O Si Si O Si O Si O O Si O O O Si Si O O O Si Si O Si O Si O Si O Si O Si O O Si O Si O O O O Si O O O O O O O O O O Si O Si O Si O O O O O Si O Hf Hf O Hf O O O O O O Hf O Hf Hf O Hf O Hf O O O O O Hf Hf Hf O O Hf O Hf O O O O Hf Hf O O O Hf O O O Hf O O Hf O O O Hf O O O O O O Hf O Hf O O O Hf O O Hf O O Hf O Ga O O In O Ga O O Ga O Ga O O O In O O O In O O In Ga O Ga O O In In O", "tags": "111010011010001111101001000000111001010101100100101101010011110010001110222112122122121111221112111212121121212122121122212221212111212212121221111111111111111111111111111111", "positions_angstrom": [[2.542, 5.737, 10.005], [3.421, 1.318, 11.842], [4.804, 0.379, 9.923], [3.048, 6.274, 8.543], [5.671, 5.695, 9.774], [3.704, 4.766, 6.078], [3.866, 1.414, 7.588], [3.686, -0.05, 10.994], [9.789, 8.406, 12.568], [5.513, 8.206, 5.463], [6.588, 4.844, 12.082], [8.765, 9.824, 6.396], [5.03, 0.634, 8.405], [2.208, 0.648, 5.639], [0.666, 8.718, 11.693], [7.225, 10.394, 11.116], [5.63, 7.154, 9.075], [7.033, 8.46, 12.609], [8.398, 1.675, 9.937], [8.962, 6.721, 6.587], [4.227, 6.237, 11.905], [8.94, 5.704, 7.867], [10.147, 10.12, 5.552], [2.585, 6.092, 11.6], [7.987, 1.631, 8.383], [7.657, 6.452, 5.617], [0.04, 3.918, 9.024], [5.44, 9.821, 7.514], [5.764, 9.775, 5.907], [8.961, 4.293, 8.663], [1.56, 9.912, 12.36], [6.215, 9.156, 11.375], [0.771, 1.314, 9.341], [3.611, 1.467, 5.988], [2.461, 5.691, 5.475], [5.24, 5.138, 11.215], [8.666, 0.412, 7.586], [7.511, 1.49, 11.311], [1.766, 6.825, 7.722], [1.128, 10.2, 9.231], [6.324, 6.992, 7.661], [8.246, 4.495, 10.1], [4.553, 2.492, 12.082], [6.371, 1.542, 8.455], [6.106, 6.777, 6.055], [8.603, 0.183, 13.253], [8.414, 3.063, 7.733], [5.112, 5.533, 5.652], [2.565, 9.954, 9.945], [1.471, 6.856, 6.113], [6.288, 8.237, 10.057], [0.199, 9.253, 10.206], [4.819, 0.511, 5.312], [8.485, 2.736, 14.91], [8.879, 8.308, 6.992], [4.401, 3.747, 11.054], [3.632, 4.993, 7.698], [3.628, 3.132, 5.666], [1.623, 7.408, 11.745], [8.29, 2.708, 12.118], [8.419, 9.071, 13.199], [4.642, 9.401, 11.833], [1.202, 9.896, 6.058], [1.726, 8.403, 5.578], [8.111, 4.296, 11.712], [1.096, 9.805, 7.662], [4.09, 7.516, 8.742], [7.354, 10.024, 5.579], [0.401, 5.714, 15.376], [1.42, 2.735, 7.043], [0.81, 2.645, 8.42], [10.402, 6.494, 5.845], [3.992, 9.163, 23.918], [9.248, 9.158, 23.93], [5.138, 0.41, 24.352], [3.049, 9.229, 20.222], [4.165, 3.976, 20.422], [0.212, 2.158, 22.533], [10.009, 1.938, 18.924], [5.464, 5.662, 22.533], [5.134, 3.913, 24.347], [4.09, 7.437, 20.318], [3.988, 5.66, 23.917], [7.994, 2.158, 22.347], [5.644, 0.457, 18.927], [1.33, 0.41, 22.815], [6.817, 4.106, 20.66], [0.554, 7.27, 18.817], [2.006, 2.662, 18.402], [8.327, 5.629, 20.318], [0.215, 9.16, 22.534], [7.99, 5.662, 22.346], [1.644, 0.661, 20.624], [8.661, 0.522, 16.28], [4.46, 9.242, 18.629], [1.324, 7.409, 22.811], [5.693, 3.954, 18.952], [3.057, 2.25, 20.142], [6.801, 7.377, 20.644], [2.698, 0.415, 24.29], [7.654, 2.345, 16.758], [-0.108, 7.405, 24.345], [3.048, 5.657, 20.179], [5.134, 7.411, 24.348], [7.227, 5.751, 18.578], [2.902, 0.141, 15.426], [7.952, 0.411, 24.308], [5.614, 7.478, 18.836], [3.989, 2.16, 23.92], [4.123, 0.449, 20.412], [2.737, 5.657, 22.328], [1.293, 9.121, 19.217], [1.326, 3.908, 22.812], [2.743, 9.171, 22.33], [7.22, 2.256, 18.8], [5.47, 9.163, 22.538], [8.485, 1.957, 20.305], [8.035, 5.753, 15.554], [2.695, 3.912, 24.286], [9.246, 2.156, 23.929], [0.209, 5.657, 22.529], [9.436, 0.055, 20.237], [7.949, 7.411, 24.303], [6.58, 3.911, 22.829], [-0.109, 3.907, 24.347], [4.368, 3.03, 13.59], [2.742, 2.158, 22.329], [9.2, 3.797, 17.301], [2.695, 7.412, 24.28], [6.881, 0.413, 20.662], [8.161, 9.056, 20.316], [9.352, 3.797, 20.52], [9.244, 5.656, 23.928], [7.076, 9.169, 18.63], [7.948, 3.91, 24.303], [7.998, 9.168, 22.347], [0.31, 3.766, 18.999], [-0.104, 0.407, 24.35], [1.568, 7.101, 20.648], [6.584, 0.412, 22.832], [1.952, 7.676, 17.158], [5.468, 2.16, 22.539], [6.579, 7.411, 22.83], [4.023, 5.695, 15.121], [8.693, 5.648, 17.316], [9.855, 5.569, 18.936], [9.405, 7.554, 20.2], [7.262, 9.377, 16.464], [9.173, 5.093, 12.61], [9.344, 1.096, 14.646], [6.209, 0.676, 16.956], [6.019, 7.608, 16.783], [0.498, 0.358, 19.154], [0.848, 9.064, 15.008], [1.625, -0.015, 14.04], [1.59, 3.9, 20.659], [6.01, 1.895, 11.795], [1.132, 0.294, 17.392], [2.331, 5.714, 16.416], [6.21, 3.829, 16.855], [0.636, 1.475, 14.563], [8.32, 8.575, 14.773], [1.982, 1.9, 16.348], [4.585, 5.684, 18.524], [2.131, 5.005, 12.718], [5.95, 5.718, 15.851], [1.927, 9.386, 16.503], [9.508, 7.455, 17.327], [3.213, 4.333, 14.032], [2.307, 3.757, 15.588], [1.782, 5.492, 18.488], [10.03, 7.555, 15.3], [9.46, 4.487, 14.501], [4.631, 2.213, 18.714]]}, "run_times": ["melt and quench of 2 cells with the learned potential PET-MAD, 64 runs (174 atoms): 2,272 to 5,808 s each on 4 vCPUs (AMD EPYC, Intel Xeon).", "r²SCAN relaxation, 127 runs (174 atoms): 98 to 1,355 s each on 16 vCPUs (AMD EPYC, Intel Xeon).", "HSE06 single point, 4 runs (174 atoms): 565 to 763 s each on 16 vCPUs (AMD EPYC)."]}